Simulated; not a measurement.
{"material": "amorphous SiO₂/largely crystalline HfO₂ with an oxide layer of 75% Mg and 25% Ba", "family": "dipole layers between amorphous silica and largely crystalline hafnia", "design": {"dopant": "Mg", "codopant": "Ba", "share": 25}, "added_cations_1e14_per_cm2": {"Ba": 1.81, "Mg": 5.44}, "method": "Learned potentials made this structure. NEP89 quenched the two films, and PET-MAD relaxed them, and then, with every mass set to 25 u, melted the middle of the stack at 5000 K, held it at 3200 K for 4.5 ps, cooled it to 1400 K in 9 ps and then to 100 K, and relaxed it. r²SCAN at 500 eV (PAW, Γ point, dipole correction) then relaxed it for up to 12 steps, towards 0.12 eV/Å. Atoms tagged 0 stayed where the potentials put them, and those tagged 2 moved as one body. The undoped stacks' and crystalline oxides' values were calculated beforehand in the DFT code, with the same PAW files. A threshold shift is the vacuum step of a blank, which is the same stack with a layer of HfO₂, less this stack's.", "check_against_measurements": "This method missed its check: for six elements, differences between mean shifts were 0.32 V off, where 0.25 was allowed and predicting no change gives 0.44. That supports a large change's direction, and not its size. The other quantities are unchecked. No measured shift was compared for Ba.", "limits": "There is no silicon channel, gate metal or fixed charge, and the layer was put at the interface by hand. The potentials have no explicit long-range electrostatics. PET-MAD's energies favour large dipoles more than r²SCAN's do, so it probably exaggerates differences between layers. The slab's free faces can set its gap. The melt's height is fixed by an assumed volume for each oxide, which the added thickness mostly repeats.", "note": "This is one small glass. Its step scatters from glass to glass by 0.6 to 1.2 V, depending on the layer, so only the mean of many is a prediction. A state's shares are as the DFT code divides it among the atoms, and another division would give other shares.", "zero_of_the_shifts": "The blank only adds HfO₂ to HfO₂, which should shift nothing, yet its vacuum step lies 0.26 ± 0.05 V from that of the stack with no layer, for an unknown cause. So the zero of these shifts is unsure by about that much, and those from the blank were mostly more negative than the measured ones.", "threshold_shift_of_all_cells_V": {"mean": -0.705, "standard_error": 0.079, "cells": 128, "mean_from_the_stack_with_no_layer": -0.441}, "r2SCAN": {"vacuum_step_hafnia_less_silica_eV": -1.928, "slab_gap_eV": 2.838, "highest_filled_state_shares": {"O": 0.96, "Si": 0.02, "Hf": 0.0, "Mg": 0.02, "Ba": 0.0}, "lowest_empty_state_shares": {"O": 0.48, "Si": 0.01, "Hf": 0.39, "Mg": 0.08, "Ba": 0.04}, "threshold_shift_V": -0.016, "largest_force_left_eV_per_angstrom": 0.14, "dopants": {"Ba": {"effective_coordination_number": 5.35, "oxygen_bond_angstrom": 2.719, "share_of_its_oxygens_on_Si": 0.67, "share_of_its_oxygens_on_Hf": 0.42}, "Mg": {"effective_coordination_number": 3.67, "oxygen_bond_angstrom": 1.982, "share_of_its_oxygens_on_Si": 0.7, "share_of_its_oxygens_on_Hf": 0.3}}, "Si_O_Si_bridges": 42, "oxygens_on_one_Si": 12, "O_O_bonds": 0}, "structure_from_the_learned_potentials": {"cell_angstrom": [10.5, 10.5, 29.0], "elements": "O O O O O Si Si O Si Si Si Si O O O O O O Si O O O Si O Si Si O Si Si O O O O O O Si O O O O Si O O O O Si Si Si O O O Si Si Si O O O O O O O Si O O O Si O O Si Si O O Hf Hf O Hf Hf O Hf O O O O O Hf O O O O Hf O O Hf Hf Hf Hf Hf O Hf O O Hf Hf O O O O O O O O Hf O O Hf O Hf O O O O O Hf O O Hf O O O O O Hf O O O O Hf O Hf O O O Hf O Mg O Mg O O Ba Mg O O Mg O Ba Mg O O Mg", "tags": "1110001010101101001111000100110001011100111010110101001111011100011100002121211222111211111221211111222121112222222222212111111221222111211212221111111111111111", "positions_angstrom": [[7.499, 0.631, 10.148], [1.991, 5.167, 10.866], [9.531, 9.426, 10.603], [3.056, 2.138, 5.587], [9.836, 2.84, 7.88], [6.588, 8.017, 8.837], [9.269, 5.182, 12.152], [6.633, 6.939, 7.632], [2.875, 8.26, 9.705], [5.746, 5.693, 7.144], [5.155, 3.831, 11.644], [9.728, 3.36, 6.326], [9.648, 1.288, 12.251], [1.887, 10.051, 12.572], [7.892, 8.933, 8.682], [0.426, 1.897, 10.031], [4.562, 0.267, 6.754], [6.863, 2.815, 7.82], [6.442, 6.578, 11.681], [1.12, 3.078, 12.325], [6.207, 3.074, 12.564], [6.498, 7.272, 10.255], [1.737, 2.535, 6.421], [1.404, 1.349, 7.497], [3.181, 6.99, 7.0], [0.894, 6.212, 10.269], [0.522, 5.616, 8.829], [4.098, 9.515, 7.621], [8.606, 0.806, 13.481], [5.881, 9.299, 14.888], [2.936, 9.624, 8.773], [5.341, 8.984, 8.51], [10.031, 4.957, 6.451], [8.769, 1.885, 14.62], [1.696, 6.51, 6.599], [10.372, 2.513, 11.415], [3.636, 8.544, 11.126], [9.29, 9.803, 13.614], [3.284, 7.019, 8.635], [5.412, 4.876, 8.506], [3.283, 9.27, 12.601], [7.735, 5.69, 12.099], [5.251, 5.45, 11.647], [1.871, 3.975, 7.189], [3.636, 3.482, 12.046], [6.883, 3.196, 6.225], [9.27, 8.779, 14.957], [2.246, 4.29, 12.2], [3.531, 8.483, 6.498], [2.271, 5.249, 13.485], [0.426, 2.668, 5.465], [6.385, 7.788, 14.451], [5.512, 3.273, 8.62], [0.095, 1.511, 8.452], [1.403, 7.75, 10.189], [9.702, 5.042, 13.697], [10.168, 6.249, 11.327], [4.442, 3.809, 17.699], [6.562, 4.777, 6.096], [4.531, 10.368, 12.872], [7.004, 0.539, 13.159], [8.585, 10.119, 9.547], [9.449, 0.382, 8.355], [4.343, 6.039, 6.42], [8.344, 2.953, 5.617], [5.588, 0.198, 14.083], [5.45, 2.969, 10.22], [3.212, 8.184, 13.826], [0.892, 5.282, 7.291], [4.426, 1.811, 6.378], [4.299, 2.592, 7.801], [5.72, 2.302, 5.53], [7.467, 1.681, 23.105], [0.545, 2.702, 19.262], [2.214, 0.538, 23.524], [0.538, 8.041, 19.473], [3.967, 1.688, 23.105], [2.259, 9.255, 19.877], [9.169, 0.019, 18.046], [2.211, 5.792, 23.532], [0.464, 2.941, 21.526], [9.214, 8.231, 23.474], [7.45, 6.442, 17.855], [7.983, 7.764, 14.845], [3.962, 2.651, 19.393], [5.719, 0.538, 23.528], [2.323, 4.045, 19.563], [4.003, 9.198, 17.943], [1.991, 6.782, 19.001], [7.467, 2.554, 19.391], [0.439, 1.367, 17.692], [0.462, 5.467, 21.718], [3.962, 6.942, 23.102], [2.217, 0.012, 18.011], [9.215, 9.599, 21.996], [5.785, 5.322, 18.321], [7.457, 7.931, 19.385], [5.752, 4.064, 19.903], [9.071, 5.2, 18.305], [9.383, 6.83, 19.398], [9.212, 5.79, 23.535], [0.464, 1.684, 23.105], [5.716, 9.602, 21.999], [7.342, 9.22, 17.912], [5.714, 5.794, 23.532], [4.118, 6.318, 17.822], [5.744, 9.316, 19.903], [0.336, 4.413, 17.764], [7.467, 0.216, 21.707], [5.714, 2.98, 23.479], [9.215, 2.976, 23.488], [2.214, 9.605, 21.996], [2.211, 8.233, 23.468], [0.463, 8.193, 21.515], [7.465, 6.938, 23.104], [0.463, 0.22, 21.71], [9.214, 4.348, 22.013], [7.474, 2.939, 21.526], [5.71, 8.234, 23.474], [5.235, 1.435, 15.032], [3.965, 8.194, 21.516], [2.142, 6.435, 15.919], [2.454, 5.083, 17.454], [9.224, 9.866, 16.121], [0.127, 7.917, 14.81], [5.716, 10.492, 18.282], [2.465, 3.551, 16.145], [7.469, 8.188, 21.518], [3.963, 5.466, 21.719], [2.19, 10.362, 16.044], [3.968, 0.22, 21.712], [5.714, 4.354, 22.01], [2.216, 2.979, 23.48], [2.197, 1.522, 19.54], [9.27, 1.6, 19.534], [7.489, 3.937, 17.821], [0.462, 6.94, 23.102], [9.168, 4.079, 19.889], [3.856, 7.79, 19.329], [9.213, 0.533, 23.526], [9.152, 9.352, 19.815], [7.466, 5.466, 21.718], [2.211, 4.352, 22.008], [3.966, 2.941, 21.523], [3.634, 6.384, 14.482], [9.322, 3.746, 11.342], [0.722, 6.033, 14.49], [7.402, 1.184, 17.844], [5.704, 1.503, 19.697], [0.877, 1.837, 15.054], [4.055, 2.401, 16.248], [6.241, 7.71, 12.809], [4.025, 1.228, 17.803], [1.951, 8.542, 15.396], [5.703, 6.809, 19.71], [7.285, 3.94, 14.725], [0.125, 9.743, 12.002], [0.504, 9.263, 17.951], [5.571, 6.501, 14.996], [6.436, 1.429, 11.389]]}, "structure_after_r2SCAN": {"cell_angstrom": [10.5, 10.5, 29.0], "elements": "O O O O O Si Si O Si Si Si Si O O O O O O Si O O O Si O Si Si O Si Si O O O O O O Si O O O O Si O O O O Si Si Si O O O Si Si Si O O O O O O O Si O O O Si O O Si Si O O Hf Hf O Hf Hf O Hf O O O O O Hf O O O O Hf O O Hf Hf Hf Hf Hf O Hf O O Hf Hf O O O O O O O O Hf O O Hf O Hf O O O O O Hf O O Hf O O O O O Hf O O O O Hf O Hf O O O Hf O Mg O Mg O O Ba Mg O O Mg O Ba Mg O O Mg", "tags": "1110001010101101001111000100110001011100111010110101001111011100011100002121211222111211111221211111222121112222222222212111111221222111211212221111111111111111", "positions_angstrom": [[7.593, 0.552, 10.188], [2.1, 5.003, 10.755], [9.676, 9.35, 10.514], [3.056, 2.138, 5.587], [9.836, 2.84, 7.88], [6.588, 8.017, 8.837], [9.359, 5.05, 12.13], [6.633, 6.939, 7.632], [2.94, 8.247, 9.71], [5.746, 5.693, 7.144], [5.268, 3.707, 11.629], [9.728, 3.36, 6.326], [9.725, 1.182, 12.156], [1.999, 9.813, 12.593], [7.892, 8.933, 8.682], [0.531, 1.864, 9.982], [4.562, 0.267, 6.754], [6.863, 2.815, 7.82], [6.538, 6.465, 11.62], [1.226, 2.933, 12.274], [6.29, 2.917, 12.555], [6.482, 7.227, 10.229], [1.737, 2.535, 6.421], [1.404, 1.349, 7.497], [3.181, 6.99, 7.0], [1.004, 6.101, 10.277], [0.522, 5.616, 8.829], [4.098, 9.515, 7.621], [8.82, 0.476, 13.325], [6.141, 9.044, 14.898], [2.936, 9.624, 8.773], [5.341, 8.984, 8.51], [10.031, 4.957, 6.451], [9.011, 1.428, 14.574], [1.696, 6.51, 6.599], [10.454, 2.398, 11.376], [3.768, 8.471, 11.09], [9.498, 9.463, 13.373], [3.284, 7.019, 8.635], [5.412, 4.876, 8.506], [3.422, 9.061, 12.628], [7.868, 5.607, 11.927], [5.353, 5.326, 11.656], [1.871, 3.975, 7.189], [3.744, 3.298, 11.955], [6.883, 3.196, 6.225], [9.526, 8.448, 14.71], [2.364, 4.115, 12.094], [3.531, 8.483, 6.498], [2.434, 5.074, 13.363], [0.426, 2.668, 5.465], [6.597, 7.523, 14.402], [5.512, 3.273, 8.62], [0.095, 1.511, 8.452], [1.497, 7.678, 10.308], [9.746, 4.818, 13.674], [10.355, 6.145, 11.426], [4.815, 3.284, 17.472], [6.562, 4.777, 6.096], [4.674, 10.142, 12.921], [7.197, 0.245, 13.041], [8.66, 10.064, 9.543], [9.449, 0.382, 8.355], [4.343, 6.039, 6.42], [8.344, 2.953, 5.617], [5.853, -0.1, 14.027], [5.556, 2.905, 10.194], [3.382, 7.909, 13.772], [0.892, 5.282, 7.291], [4.426, 1.811, 6.378], [4.299, 2.592, 7.801], [5.72, 2.302, 5.53], [7.901, 1.094, 22.85], [0.957, 2.159, 19.048], [2.648, -0.049, 23.269], [0.967, 7.486, 19.194], [4.4, 1.101, 22.85], [2.66, 8.712, 19.626], [9.589, -0.483, 17.827], [2.645, 5.204, 23.277], [0.897, 2.354, 21.271], [9.648, 7.644, 23.219], [7.844, 5.886, 17.603], [8.21, 7.487, 14.706], [4.389, 2.104, 19.157], [6.152, -0.049, 23.273], [2.733, 3.491, 19.346], [4.411, 8.65, 17.696], [2.417, 6.207, 18.85], [7.866, 2.0, 19.15], [0.847, 0.788, 17.515], [0.895, 4.88, 21.463], [4.395, 6.354, 22.847], [2.643, -0.494, 17.797], [9.648, 9.012, 21.741], [6.17, 4.789, 18.087], [7.885, 7.372, 19.114], [6.168, 3.495, 19.652], [9.472, 4.638, 18.06], [9.807, 6.276, 19.116], [9.645, 5.202, 23.28], [0.897, 1.097, 22.85], [6.149, 9.016, 21.744], [7.778, 8.666, 17.656], [6.147, 5.207, 23.277], [4.5, 5.784, 17.595], [6.173, 8.749, 19.632], [0.733, 3.854, 17.57], [7.9, -0.371, 21.452], [6.147, 2.393, 23.224], [9.648, 2.389, 23.233], [2.647, 9.018, 21.741], [2.644, 7.646, 23.213], [0.897, 7.606, 21.26], [7.898, 6.352, 22.849], [0.897, -0.367, 21.455], [9.647, 3.762, 21.758], [7.907, 2.352, 21.271], [6.144, 7.647, 23.219], [5.642, 1.183, 14.945], [4.398, 7.606, 21.261], [2.332, 6.027, 15.851], [2.804, 4.574, 17.252], [9.665, 9.507, 15.888], [0.364, 7.567, 14.528], [6.131, 9.934, 18.015], [2.778, 3.104, 15.894], [7.902, 7.601, 21.263], [4.397, 4.879, 21.464], [2.64, 9.993, 15.83], [4.401, -0.368, 21.457], [6.148, 3.767, 21.755], [2.649, 2.392, 23.225], [2.618, 0.984, 19.324], [9.674, 1.055, 19.32], [7.881, 3.386, 17.589], [0.896, 6.354, 22.847], [9.569, 3.526, 19.642], [4.275, 7.245, 19.082], [9.646, -0.054, 23.271], [9.629, 8.792, 19.539], [7.9, 4.878, 21.463], [2.645, 3.765, 21.754], [4.399, 2.354, 21.268], [3.842, 6.121, 14.387], [9.44, 3.659, 11.267], [0.891, 5.681, 14.394], [7.832, 0.632, 17.616], [6.122, 0.93, 19.445], [1.194, 1.273, 14.75], [4.299, 1.919, 16.073], [6.379, 7.573, 12.774], [4.434, 0.692, 17.591], [2.083, 8.153, 15.409], [6.122, 6.253, 19.467], [7.489, 3.391, 14.763], [0.406, 9.029, 11.82], [1.025, 8.603, 17.565], [5.778, 6.242, 14.918], [6.51, 1.307, 11.408]]}, "run_times": ["melt and quench of 2 cells with the learned potential PET-MAD, 64 runs (160 atoms): 1,922 to 4,741 s each on 4 vCPUs (AMD EPYC, Intel Xeon).", "r²SCAN relaxation, 128 runs (160 atoms): 96 to 1,049 s each on 16 vCPUs (AMD EPYC, Intel Xeon).", "HSE06 single point, 4 runs (160 atoms): 416 to 700 s each on 16 vCPUs (AMD EPYC, Intel Xeon)."]}